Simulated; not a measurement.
{"formula": "Ge4Se3S", "space_group": "Pmn2_1", "property": "electronic permittivity and Born charges", "method": {"name": "HSE06 perturbation theory, with the ions held, on the structure from r²SCAN", "program": "dft", "known_error": "In our tests of HSE06 on 19 crystals without moments, the electronic permittivity was typically 2% from the measured one, and at worst 35% too low."}, "notes": ["Those differ slightly, which adds to the error of any difference between the runs, and can by itself fail a check."], "caution": "Some of these results are doubtful; see the notes after them.", "values": {"electronic_permittivity": null, "refractive_index": null, "principal_refractive_indices": null, "birefringence": null, "reflectance_below_the_gap": null, "electronic_polarisability_Å3_per_formula_unit": null, "electronic_permittivity_tensor": null, "born_charges_e": null}, "structure": {"cell": {"a": 11.241, "b": 5.733, "c": 5.728}, "sites": [["Ge", "2a", 0, 0.2075, 0], ["Ge", "2a", 0, 0.7789, 0.5245], ["Ge", "4b", 0.2488, 0.7232, 0.0049], ["Se", "2a", 0, 0.2253, 0.4562], ["Se", "4b", 0.2499, 0.2704, 0.9542], ["S", "2a", 0, 0.7882, 0.9498]], "relaxed_in": "r²SCAN", "starting_structure": "a calculated one from the Alexandria database"}, "ground_state": {"method": "r²SCAN", "program": "dft", "energy_above_hull_meV_per_atom": 94, "magnetic_order": "none"}, "notes_on_the_results": {"notes": ["The numbers that follow are only as calculated, and are too unsure to count as results. The response to a field didn't converge with the k-points of our usual mesh, and no finer one was run.", "Electronic permittivity ε∞, with the ions held: 19.06 along a, 13.78 along b and 15.21 along c, with a mean of 16.01. Well below the gap and above the vibrations, the mean gives a refractive index of 4.002, and the birefringence is 0.653.", "Born charges in e, as means over directions: Ge1 +3.80 (principal values +2.47, +4.25 and +4.66), Ge2 +3.68 (principal values +3.04, +3.41 and +4.59), Ge3 +3.99 (principal values +3.57, +4.16 and +4.24), Se1 −3.84 (principal values −4.28, −3.99 and −3.25), Se2 −4.07 (principal values −4.68, −4.07 and −3.47), S −3.46 (principal values −4.19, −3.71 and −2.49).", "Where the gap without exact exchange is narrow or closed, as it is here, HSE06's electronic permittivity can be far off.", "The structure's stability wasn't tested in HSE06. In r²SCAN a vibration at Γ is imaginary, at 80i cm⁻¹.", "The remaining notes are on the crystal's structure and ground state.", "At its size, the gap in r²SCAN is typically 20 to 40% too narrow, by our tests, and can be under half the real one."]}, "run_times": {"this_property": ["HSE06 single point (16 atoms, 24 k-points): 50 s on 16 vCPUs (AMD EPYC).", "HSE06 DFPT permittivity and Born charges with their ground state (16 atoms, 24 k-points): 21 min on 32 vCPUs (AMD EPYC).", "r²SCAN DFPT permittivity and Born charges with their ground state (16 atoms, 24 k-points): 2.2 min on 16 vCPUs (AMD EPYC).", "r²SCAN DFPT permittivity and Born charges with their ground state (16 atoms, 64 k-points, 512-point k-mesh for the density and further k-points of its own for the field's response): 9.9 min on 16 vCPUs (AMD EPYC).", "Together these used 15 vCPU-hours."]}}